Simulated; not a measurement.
{"formula": "Ta2O5", "space_group": "Cm", "property": "point defect", "of": {"defect": "C on O's site", "site": ["O", "4b", 0.4255, 0.269, 0.3751]}, "method": {"name": "r²SCAN supercell at one k-point, searched from several starting structures in PBEsol, corrected for its size, and set against HSE06's band edges", "program": "VASP 6.6.1, with our DFT code for the band edges and the permittivity, and pydefect 0.10.1 for the correction", "known_error": "Twenty-four acceptors' levels were 0.26 eV from measured ones on average, and mostly too deep; formation energies were 0.5 eV off for Schottky and Frenkel pairs, nearly all in halides, and a like calculation of neutral oxygen vacancies was 0.8 eV off."}, "notes": ["No charge more positive than +4 was calculated, though it may reach one, so a level may be missing, and the formation energy too high. Only the nearest neighbours are listed, so longer bonds may be left out. In such a compound of Ta, HSE06's gap may be too wide as well as too narrow, and the levels' depths err with it. The edges' error also passes into the formation energies of charged states, and of those with a shallow or localised carrier.", "The remaining notes are on the crystal's structure and ground state.", "In a wide-gap oxide of Ti, V, Nb, Ta, Mo or W, the gap in r²SCAN is typically 0 to 15% below the measured edge of absorption, by our tests."], "caution": "Some of these results are doubtful; see the notes after them.", "structure": {"cell": {"a": 12.646, "b": 6.989, "c": 7.149, "beta": 121.84}, "sites": [["Ta", "2a", 0, 0, 0], ["Ta", "2a", 0.0483, 0, 0.5536], ["Ta", "2a", 0.4796, 0, 0.4523], ["Ta", "2a", 0.5438, 0, 0.0457], ["Ta", "4b", 0.2739, 0.2641, 0.0405], ["O", "2a", 0.0739, 0, 0.3191], ["O", "2a", 0.3158, 0, 0.161], ["O", "2a", 0.5091, 0, 0.7393], ["O", "2a", 0.5946, 0, 0.3662], ["O", "2a", 0.7285, 0, 0.1449], ["O", "2a", 0.8262, 0, 0.9457], ["O", "2a", 0.9562, 0, 0.7042], ["O", "4b", 0.1249, 0.208, 0.0603], ["O", "4b", 0.165, 0.1949, 0.737], ["O", "4b", 0.4238, 0.2005, 0.9943], ["O", "4b", 0.4255, 0.269, 0.3751]], "relaxed_in": "r²SCAN", "starting_structure": "a calculated one from the Materials Project"}, "values": {"host_band_gap_eV": 4.64, "stable_charges": null, "transition_levels": [{"charges": "+4/0", "above_valence_band_eV": null, "below_conduction_band_eV": null}, {"charges": "0/-1", "above_valence_band_eV": null, "below_conduction_band_eV": null}, {"charges": "-1/-2", "above_valence_band_eV": 3.02, "below_conduction_band_eV": 1.62}], "formation_energy_with_fermi_level_at_valence_band_top_eV": {"+4": -7.07, "+3": -3.93, "+2": -1.02, "+1": 2.62, "0": null, "-1": 7.94, "-2": 10.96}, "formation_energy_with_fermi_level_in_mid_gap_eV": null, "growth_for_these_energies": {"favours_the_defect": "most", "chemical_potentials_from_elements_at_0_K_eV": {"C": 0.0, "O": -2.72}, "in_equilibrium_with": ["elemental C", "solid Ta₁₂O₂₉ (structure by analogy)"]}, "unpaired_electrons": {"+4": 0, "0": 0, "-1": 1, "-2": 0}}, "ground_state": {"method": "r²SCAN", "program": "our DFT code", "energy_above_hull_meV_per_atom": 56, "magnetic_order": "none"}, "notes_on_the_results": {"notes": ["Charges from +4 to −2 were calculated, in a supercell of 84 atoms whose images lie 10.0 Å apart. There, at one mean-value k-point, away from Γ, VASP relaxed 25 defect structures with PBEsol, and then, with r²SCAN, the best at each charge that the defect held. A relaxation stops, often at its first step in the second functional, once it is predicted to gain under 4 meV more in the first or 8 meV in the second, and that gain is counted. One that runs out of steps may have up to 50 meV left. The size correction (after Kumagai and Oba) uses a static permittivity of 22 to 33 by axis. Of three sites it is on the one that is lowest at a charge of −2, by 0.14 and 0.51 eV in PBEsol. Its other charges were started only there, and on another site its levels may differ. Of the eleven sites that O has, only three were calculated.", "Aligned by the mean electrostatic potential, HSE06's valence-band top lies 0.70 eV below r²SCAN's, and its conduction-band bottom 0.36 eV above r²SCAN's, whose gap is 3.57 eV with the supercell's settings. These values leave out spin–orbit coupling, which narrows the ground state's gap by 0.04 eV. Unless it is said below, a deep level stays put while those edges move, so its depth changes by that edge's shift.", "At a charge of −2, it has 3 Ta at 1.98 to 2.02 Å and 1 O at 2.50 Å, where O had 3 Ta at 1.98 to 2.14 Å and 1 O at 2.36 Å. At a charge of −1, with one unpaired electron and 53% of the atoms' spin on one C, it has 3 Ta at 2.06 to 2.12 Å and 1 O at 2.48 Å, where O had 3 Ta at 1.98 to 2.14 Å and 1 O at 2.36 Å, and 2 O atoms have moved 0.7 to 0.8 Å off their sites. At a charge of +4, it has 1 O at 1.14 Å, where O had 3 Ta at 1.98 to 2.14 Å and 1 O at 2.36 Å (of which 3 Ta are now 2.38 to 3.54 Å away and 1 O is now 3.13 Å away), and lies 1.6 Å off the site, and one O atom has moved 1.9 Å off its site.", "At a charge of +2 it or the atoms near it can rearrange, but the best such structure that was found misses being stable by 0.05 eV where it comes nearest: it has 1 O at 1.24 Å and 1 Ta at 2.21 Å, where O had 3 Ta at 1.98 to 2.14 Å and 1 O at 2.36 Å (of which 2 Ta are now 2.42 to 3.41 Å away and 1 O is now 3.09 Å away), and lies 1.2 Å off the site, and 2 O atoms have moved 1.2 to 1.3 Å off their sites.", "The following capture's numbers are only for information, and aren't settled, since the energy of one of its two charges isn't. At a charge of −1 the defect can capture a hole from the valence-band top, which frees 2.82 eV. The atoms then move, by 6.3 amu^½ Å in mass-weighted distance, and give 1.24 eV to phonons, so the emission peaks at 1.58 eV. Of that relaxation, 0.30 eV is the correction for the cell's size, mostly for the ions' polarisation beyond it. The motion and its forces are only those within the cell. By the forces that set off that motion, the phonons' mean energy is 42 meV, and so the Huang–Rhys factor is 29. That makes the band 0.54 eV wide at half its height in the cold, and 0.66 eV at 300 K. The two states' parabolas cross 0.50 eV up, which is the classical barrier to capture without light. Any error in HSE06's gap passes into these energies. This capture is at the level (0/−1), 2.82 eV above the valence-band top and 1.81 eV below the conduction-band bottom. That isn't among the levels above, since the state at a charge of 0 misses being stable by 0.18 eV where it comes nearest. In that state, it has 2 O at 1.53 to 2.47 Å and 3 Ta at 2.17 Å, where O had 3 Ta at 1.98 to 2.14 Å and 1 O at 2.36 Å, and lies 0.6 Å off the site, and 2 O atoms have moved 0.9 to 1.1 Å off their sites.", "The closed shell at a charge of 0 came out unstable beside a stable open one, from whose structure it wasn't started. So a lower form or spin of it may have been missed, and its energy and levels aren't settled. That charge may be the lowest in mid-gap, so the energy there isn't settled.", "These numbers aren't settled, and are only for information. The charges that came out stable are +4, −1 and −2. With the Fermi level at the valence-band top, the formation energy came out at 5.12 eV at a charge of 0. Counted from the valence-band top, the runs put the level (+4/−1) at 3.00 eV. In mid-gap the formation energy came out at 2.20 eV.", "O₂ is taken as no richer than at 1000 K and 1 bar, and all else is at 0 K. With the Fermi level less than 1.77 eV above the valence-band top its energy is below zero, so it would form until it had pushed the Fermi level back.", "The remaining notes are on the crystal's structure and ground state.", "The crystal lies 56 meV per atom above another structure of this formula, one built by analogy with a form of Nb₂O₅, in space group C2/c.", "Another structure of this formula, one from the Materials Project in space group C2/m, lies 42 meV per atom below the crystal."]}, "run_times": {"this_property": ["Our DFT code, r²SCAN single point (21 atoms, 48 k-points): 16 s on 4 vCPUs (AMD EPYC).", "Our DFT code, HSE06 single point with band energies (21 atoms, 3×3×3 k-mesh, bands at 6 k-points): 1.9 min on 16 vCPUs (AMD EPYC).", "Our DFT code, r²SCAN single point with band energies (21 atoms, 75 k-points, bands at 4 k-points): 26 s on 4 vCPUs (AMD EPYC).", "Our DFT code, r²SCAN DFPT Γ-point phonons, permittivity and Born charges with their ground state (21 atoms, 48 k-points, further k-points of its own for the field's response): 69 s on 16 vCPUs (AMD EPYC).", "pydefect, finite-size charge corrections, 29 runs: 2 to 4 s each on 4 vCPUs, summing to 78 s.", "Its runs, timed or not, include those on the perfect crystal, and any on an element, but not those behind its hull of competing phases."]}}